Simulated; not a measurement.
{"title": "Later ligand exchange, on hydroxylated monoclinic HfO₂(001), with 7.6 bridging OH per nm²: first Hf(NEtMe)₄ binds at O–H and loses NEtMe as HNEtMe; and in this step the grafted group loses NEtMe as HNEtMe to another O–H", "sort": "later ligand exchange", "process": "Steps of this sort occur in a precursor's half-cycle of atomic layer deposition. These molecules and this surface are one of many combinations that were calculated for comparison, and need not be a working process.", "equation": "O–H* + O–Hf(NEtMe)₃* → (O)₂Hf(NEtMe)₂* + HNEtMe", "notation": "A star marks what is bound to the surface. The atoms before a grafted atom count the surface's hydrogens that its ligands have taken, and it may be bonded to more. NEtMe is ethylmethylamido.", "surface": "hydroxylated monoclinic HfO₂(001), with 7.6 bridging OH per nm², carrying the product of O–H* + Hf(NEtMe)₄ → O–Hf(NEtMe)₃* + HNEtMe. Its Hf atom is bonded to two O and one OH of the face's own", "molecules": ["Hf(NEtMe)₄, tetrakis(ethylmethylamido)hafnium (TEMAH)", "HNEtMe, ethylmethylamine"], "series": [{"series": "on several surfaces: first Hf(NEtMe)₄ binds at X–H and loses NEtMe as HNEtMe; and in this step the grafted group loses NEtMe as HNEtMe to another X–H", "what_changes": "the surface", "here": "hydroxylated monoclinic HfO₂(001), with 7.6 bridging OH per nm²"}, {"series": "on hydroxylated monoclinic HfO₂(001), with 7.6 bridging OH per nm²: first HfL₄ binds at O–H and loses L as HL; and in this step the grafted group loses L as HL to another O–H", "what_changes": "the ligand L", "here": "NEtMe"}, {"series": "on hydroxylated monoclinic HfO₂(001), with 7.6 bridging OH per nm²: Hf(NEtMe)₄ loses one NEtMe after another, the first as it arrives from the gas", "what_changes": "the number of ligands already lost", "here": 1}], "method": {"slab": "The slab was cut from the bulk crystal, with 4 trilayers, of which the lowest is held. Water was split on it, at places that were sought with the learned potential PET-MAD and ranked in r²SCAN+rVV10. Its back has the same ending, which is held too. The cell has r²SCAN+rVV10's own lattice constants. For this record DFT relaxed all but the 36 held atoms of the slab's 156 (Hf₃₃C₉H₃₉N₃O₇₂), in a periodic cell of 10.18 by 10.37 Å at 90° (1.06 nm²) that is 30 Å high.", "dft": "Plane-wave PAW DFT in our DFT code, with a cutoff of 540 eV (around which the plane waves fade out), the Γ point alone, Gaussian smearing of 0.01 eV and a dipole correction. Each gas is one molecule in a box, at the same cutoff. Structures were converged on r²SCAN+rVV10's own forces, to 0.03 eV/Å unless a doubt says otherwise, by our optimiser, in which a learned potential only chooses the next point. Each energy is then a single point with a search for lower electronic states, magnetic ones included. The values in HSE06-D3(BJ), rev-vdW-DF2, RPBE and ωB97M-V are such single points on r²SCAN+rVV10's structures, and not those methods' own minima or saddles. RPBE has no dispersion term, so can put a state that dispersion binds, as it does a large adsorbed molecule, far too high.", "search": "Paths were searched with the potential PET-MAD (PET-MAD-S 1.6, learned from r²SCAN without spin), with D3(BJ) added. From 36 choices of reacting atoms it relaxed 263 poses with the bonds half made, tried to climb from 34 of them to saddles, and drove the bonds from 20 other starts, and found 33 paths, repeats included. The choices were of these sorts: at an OH bonded to three Hf, with that group's own hydrogen; at an OH bonded to two Hf, with that group's own hydrogen; at an OH bonded to two Hf, with the proton of a neighbour, an OH bonded to two Hf; at an OH bonded to three Hf, with the proton of a neighbour, an OH bonded to two Hf; at an O atom bonded to three Hf, with the proton of a neighbour, an OH bonded to two Hf; at an O atom bonded to two Hf, with the proton of a neighbour, an OH bonded to two Hf; with the proton of an OH bonded to two Hf, the Hf keeping the bonds that it has. A second learned potential made 192 further searches for saddles. The path that is given began as the second potential's proposal. 10 of the lowest paths were then tried in DFT. The record gives one that runs downhill from the gas if there is one, and otherwise the lowest, preferring those without side reactions. Each saddle has a negative curvature in DFT, and was followed down on both sides. A lower path, or another reaction altogether, may exist.", "zero_point_terms": "They are harmonic, from the vibrations of 17 atoms at and around the reacting bonds, with all the others held. Each is for r²SCAN+rVV10's own states, and needn't suit a method whose value is between others. None is given for a value whose free molecule isn't wholly among those atoms.", "warnings": "The optimiser's points go through the program's interface for dynamics, which can warn of a trajectory's energy whenever the search jumps to an unrelated structure. A real change of electronic state at a given structure shows against its single point, and is then listed as a doubt."}, "known_errors": ["This sort of step missed our check against measurements. Against 4 measured apparent activation energies, of silanes with silica's OH and of water with Al–CH₃, with zero-point terms added, r²SCAN+rVV10 was off by 0.27 eV on average (31% of their mean size), and too low in 2. On the same structures the error was 0.26 eV (30%) in HSE06-D3(BJ), 0.28 eV (33%) in rev-vdW-DF2, 0.48 eV (56%) in RPBE. Of 5 differences over 0.3 eV between those cases, r²SCAN+rVV10 had the right sign in 3, and was off by 0.45 eV (55%) on average. One reference was measured in supercritical CO₂, and one is our slope through two measured rates. No barrier of a metal precursor, or on a nitride, was checked. As a rough test of energies, one molecule's ligand exchanges in r²SCAN+rVV10 released this share of a whole cycle's measured heat, which includes the film's condensation: 72% for Al₂O₃.", "In 97 random steps of this kind, searched with one potential, a second search with twice the tries found a path more than 0.1 eV lower, or one with no barrier, in 16, where barriers averaged 0.9 eV. Three slower ones hadn't ended, and neither search can find a mechanism that wasn't among its routes.", "On our structures, mostly of non-metals, VASP's single points repeated 133 of r²SCAN+rVV10's barriers to 0.008 eV on average (1% of their mean size), and 159 reaction energies to 0.012 eV (1%). A finer k-mesh moved such values by under 0.01 eV on average (under 1%), and by 0.17 eV at most.", "Energies are electronic ones, extrapolated to no smearing, with no zero-point, thermal or entropy terms and no spin–orbit coupling. They hold for this slab and coverage, and the slab's size wasn't varied for this case."], "reacting_bonds": {"site_and_mechanism": "at an OH bonded to three Hf, with that group's own hydrogen", "bonds_to_form": ["H118–N147"], "bonds_to_break": ["O115–H118"], "bonds_free_to_break_or_stay": ["Hf120–N147"]}, "outcome": "One saddle was found on the path. The path's largest rise is from the path's end to the products apart.", "values": [{"quantity": "barrier", "definition": "The energy of the saddle less that of the surface before the step. The path itself starts 0.06 eV above the latter, and no barrier between those two was calculated.", "eV": {"r²SCAN+rVV10": 0.48, "HSE06-D3(BJ)": 0.44, "rev-vdW-DF2": 0.41, "RPBE": 0.28, "ωB97M-V": 0.61}, "agreement": "The slab's 4 methods with dispersion span 0.20 eV, or 42% of r²SCAN+rVV10's value.", "zero_point_term_to_add_eV": {"r²SCAN+rVV10": -0.1}}, {"quantity": "reverse barrier", "definition": "The energy of the saddle less that of the path's end.", "eV": {"r²SCAN+rVV10": 1.24, "HSE06-D3(BJ)": 1.23, "rev-vdW-DF2": 1.16, "RPBE": 1.16, "ωB97M-V": 1.31}, "agreement": "The slab's 4 methods with dispersion span 0.15 eV, or 12% of r²SCAN+rVV10's value.", "zero_point_term_to_add_eV": {"r²SCAN+rVV10": -0.17}}, {"quantity": "largest rise", "definition": "Each method's own largest rise from one state to a later one, between the reactants and the products, among the states that it calculated. In r²SCAN+rVV10 it's from the path's end to the products apart.", "eV": {"r²SCAN+rVV10": 1.27, "HSE06-D3(BJ)": 1.23, "rev-vdW-DF2": 1.1, "RPBE": 0.28, "ωB97M-V": 1.42}, "agreement": "The slab's 4 methods with dispersion span 0.32 eV, or 25% of r²SCAN+rVV10's value."}, {"quantity": "reaction energy", "definition": "The energy of the products apart less that of the surface before the step. It's negative where the step releases energy. The surface after was relaxed from this path's end, and may not be in its lowest form.", "eV": {"r²SCAN+rVV10": 0.51, "HSE06-D3(BJ)": 0.44, "rev-vdW-DF2": 0.34, "RPBE": -0.96, "ωB97M-V": 0.72}, "agreement": "The slab's 4 methods with dispersion agree on the sign, and span 0.38 eV, or 75% of r²SCAN+rVV10's value. RPBE, without dispersion, has the opposite sign to r²SCAN+rVV10."}, {"quantity": "reaction energy to the lowest product found", "definition": "The same equation's energy, to the lowest product of a separate search over sites and conformers, which a learned potential proposed and DFT relaxed. No path to that product was calculated. This case's series take this value. Its route or site, before it relaxed: at an OH bonded to three Hf, with the proton of a neighbour, an OH bonded to two Hf. In it O104 is bonded to H118, Hf100 and Hf96; O115 is bonded to Hf120, Hf100 and Hf95; H118 is bonded to O104; Hf120 is bonded to O105, O115, N147, O101 and N135.", "eV": {"r²SCAN+rVV10": 0.43, "HSE06-D3(BJ)": 0.35, "rev-vdW-DF2": 0.27, "RPBE": -1.0, "ωB97M-V": 0.61}, "agreement": "The slab's 4 methods with dispersion agree on the sign, and span 0.34 eV, or 79% of r²SCAN+rVV10's value. RPBE, without dispersion, has the opposite sign to r²SCAN+rVV10."}, {"quantity": "reaction energy before anything leaves", "definition": "The energy of the path's end less that of the surface before the step.", "eV": {"r²SCAN+rVV10": -0.76, "HSE06-D3(BJ)": -0.8, "rev-vdW-DF2": -0.76, "RPBE": -0.88, "ωB97M-V": -0.7}, "agreement": "The slab's 4 methods with dispersion agree on the sign, and span 0.10 eV, or 13% of r²SCAN+rVV10's value. RPBE, without dispersion, has the same sign as r²SCAN+rVV10.", "zero_point_term_to_add_eV": {"r²SCAN+rVV10": 0.07}}, {"quantity": "desorption energy of what leaves", "definition": "The energy of the products apart less that of the path's end. It includes the surface's relaxation afterwards, and no barrier to it was searched for.", "eV": {"r²SCAN+rVV10": 1.27, "HSE06-D3(BJ)": 1.23, "rev-vdW-DF2": 1.1, "RPBE": -0.08, "ωB97M-V": 1.42}, "agreement": "The slab's 4 methods with dispersion agree on the sign, and span 0.32 eV, or 25% of r²SCAN+rVV10's value. RPBE, without dispersion, has the opposite sign to r²SCAN+rVV10."}], "rate_constants": {"about": "log₁₀ of rates in s⁻¹ over one saddle at one site, by harmonic transition-state theory. Each takes its method's energies, and r²SCAN+rVV10's quantum vibrations of the atoms that the zero-point terms cover, with those under 50 cm⁻¹ raised to that. The spread is that of the methods with dispersion. It isn't the whole error, since tunnelling, other paths, anharmonic motion and the other atoms' entropy are left out. None is given where a barrier is too low for the theory, or from a molecule that the method binds by under 3kT. They haven't been checked against measurements, and aren't rates of growth or etching.", "tables": [{"of": "From the surface before the step over the saddle. Another stretch of the step rises by more than this barrier, so the whole step can be slower.", "rates": [{"celsius": 100, "log10_per_second": {"r²SCAN+rVV10": 7.5, "HSE06-D3(BJ)": 8.0, "rev-vdW-DF2": 8.4, "RPBE": 10.2, "ωB97M-V": 5.7}, "spread_in_decades": 2.7}, {"celsius": 200, "log10_per_second": {"r²SCAN+rVV10": 8.6, "HSE06-D3(BJ)": 9.0, "rev-vdW-DF2": 9.4, "RPBE": 10.8, "ωB97M-V": 7.2}, "spread_in_decades": 2.2}, {"celsius": 300, "log10_per_second": {"r²SCAN+rVV10": 9.3, "HSE06-D3(BJ)": 9.7, "rev-vdW-DF2": 10.0, "RPBE": 11.1, "ωB97M-V": 8.2}, "spread_in_decades": 1.8}, {"celsius": 400, "log10_per_second": {"r²SCAN+rVV10": 9.9, "HSE06-D3(BJ)": 10.2, "rev-vdW-DF2": 10.4, "RPBE": 11.4, "ωB97M-V": 8.9}, "spread_in_decades": 1.5}]}, {"of": "Backwards from the path's end over the saddle. The molecule can desorb instead, so this doesn't rank gases by how readily they react.", "rates": [{"celsius": 100, "log10_per_second": {"r²SCAN+rVV10": -1.8, "HSE06-D3(BJ)": -1.8, "rev-vdW-DF2": -0.8, "RPBE": null, "ωB97M-V": -2.9}, "spread_in_decades": 2.1}, {"celsius": 200, "log10_per_second": {"r²SCAN+rVV10": 1.3, "HSE06-D3(BJ)": 1.3, "rev-vdW-DF2": 2.1, "RPBE": null, "ωB97M-V": 0.5}, "spread_in_decades": 1.6}, {"celsius": 300, "log10_per_second": {"r²SCAN+rVV10": 3.3, "HSE06-D3(BJ)": 3.4, "rev-vdW-DF2": 4.0, "RPBE": null, "ωB97M-V": 2.7}, "spread_in_decades": 1.3}, {"celsius": 400, "log10_per_second": {"r²SCAN+rVV10": 4.8, "HSE06-D3(BJ)": 4.8, "rev-vdW-DF2": 5.3, "RPBE": null, "ωB97M-V": 4.2}, "spread_in_decades": 1.1}]}]}, "states": {"about": "All of these are r²SCAN+rVV10's, unless a key names another method. An atom's number is its place in the cell, and a bonded neighbour is any atom within about 1.3 times the sum of the covalent radii, which at a saddle can be a mere contact. Energies count from the surface before the step, with any arriving gas far away. An imaginary wavenumber is from DFT's curvature along a direction that the optimiser's model gave, so its size is a lower limit. A slab's gap and edges are those of the whole thin slab at its k-points, surface states and underside included, so they aren't the material's own. Where a molecule has no bound empty level, its LUMO is a state of its box. The dipole is the whole cell's, and is positive where its positive end is on top.", "in_order": [{"state": "the surface before the step", "is": "a minimum", "energy_eV": 0.0, "lengths_Å": {"H118–N147": 3.22, "O115–H118": 0.96, "Hf120–N147": 2.07}, "bonded_neighbours_Å": {"O115": "H118 0.96, Hf100 2.18, Hf120 2.19, Hf95 2.32", "H118": "O115 0.96", "Hf120": "N147 2.07, N123 2.08, N135 2.19, O101 2.15, O115 2.19, O105 2.25", "N147": "C148 1.45, C146 1.46, Hf120 2.07"}, "bader_charges_e": {"O115": -1.32, "H118": 0.62, "Hf120": 2.59, "N147": -1.24}, "gap_eV": {"r²SCAN+rVV10": 3.06, "HSE06-D3(BJ)": 4.04}, "band_edges_from_the_vacuum_eV": {"r²SCAN+rVV10": {"highest_filled": -4.83, "lowest_empty": -1.76}, "HSE06-D3(BJ)": {"highest_filled": -5.42, "lowest_empty": -1.39}}, "dipole_e_Å": 0.3}, {"state": "the path's start", "is": "a minimum", "energy_eV": 0.06, "lengths_Å": {"H118–N147": 2.93, "O115–H118": 0.96, "Hf120–N147": 2.07}}, {"state": "the saddle", "is": "a saddle", "energy_eV": 0.48, "lengths_Å": {"H118–N147": 1.53, "O115–H118": 1.08, "Hf120–N147": 2.18}, "angles_deg": {"O115–H118–N147": 146, "Hf120–N147–H118": 71}, "imaginary_wavenumber_per_cm": 420, "bonded_neighbours_Å": {"O115": "H118 1.08, Hf100 2.10, Hf120 2.25, Hf95 2.29", "H118": "O115 1.08, Hf120 2.22", "Hf120": "O105 2.06, O101 2.18, O115 2.25, N123 2.08, N135 2.17, N147 2.18, H118 2.22", "N147": "C148 1.46, C146 1.47, Hf120 2.18"}, "bader_charges_e": {"O115": -1.35, "H118": 0.59, "Hf120": 2.59, "N147": -1.25}, "gap_eV": {"r²SCAN+rVV10": 3.13, "HSE06-D3(BJ)": 4.12}, "dipole_e_Å": 0.38}, {"state": "the path's end", "is": "a minimum", "energy_eV": -0.76, "lengths_Å": {"H118–N147": 1.03, "O115–H118": 2.27, "Hf120–N147": 2.46}, "bonded_neighbours_Å": {"O115": "Hf120 2.02, Hf100 2.06, Hf95 2.20", "H118": "N147 1.03", "Hf120": "O115 2.02, O105 2.07, O101 2.15, N123 2.08, N135 2.22, N147 2.46, C134 2.78", "N147": "H118 1.03, C148 1.47, C146 1.48, Hf120 2.46"}, "bader_charges_e": {"O115": -1.32, "H118": 0.44, "Hf120": 2.61, "N147": -1.14}, "gap_eV": {"r²SCAN+rVV10": 3.36, "HSE06-D3(BJ)": 4.37}, "dipole_e_Å": 0.62}, {"state": "the surface after the step", "is": "a minimum", "bonded_neighbours_Å": {"O115": "Hf120 2.03, Hf100 2.05, Hf95 2.15", "Hf120": "O105 1.98, O115 2.03, O101 2.05, N123 2.03, N135 2.21"}, "bader_charges_e": {"O115": -1.32, "Hf120": 2.55}, "gap_eV": {"r²SCAN+rVV10": 3.37, "HSE06-D3(BJ)": 4.4}, "band_edges_from_the_vacuum_eV": {"r²SCAN+rVV10": {"highest_filled": -4.99, "lowest_empty": -1.62}, "HSE06-D3(BJ)": {"highest_filled": -5.62, "lowest_empty": -1.21}}, "dipole_e_Å": 0.38}, {"state": "the leaving gas", "is": "a molecule of C₃H₉N", "lengths_Å": {"H118–N147": 1.01}, "bonded_neighbours_Å": {"H118": "N147 1.01", "N147": "H118 1.01, C148 1.45, C146 1.45"}, "bader_charges_e": {"H118": 0.33, "N147": -1.03}, "homo_lumo_gap_eV": {"r²SCAN+rVV10": 5.15, "HSE06-D3(BJ)": 5.6}}]}, "structures": {"about": "Positions in Å of the reacting groups and the atoms that hold them, with the vacuum along +z. The slab is periodic in its plane, so two bonded atoms may be printed a cell apart. The minima and saddles are r²SCAN+rVV10's.", "the path's start": "Hf95 6.72 2.77 15.51; Hf100 8.88 5.41 15.72; O101 5.61 4.22 16.41; O105 7.44 6.38 16.73; O115 8.11 3.91 17.08; H118 8.58 3.17 17.47; Hf120 6.55 4.97 18.21; N123 7.79 5.96 19.54; C134 3.79 5.14 19.46; N135 4.54 5.83 18.36; C145 8.46 2.20 20.10; C146 7.17 2.91 20.50; N147 6.33 3.26 19.35; C148 5.49 2.13 18.99; H149 8.99 1.82 20.98; H150 9.13 2.89 19.59; H151 8.26 1.36 19.43; H152 7.42 3.81 21.06; H153 6.59 2.26 21.18; H154 4.71 1.95 19.74; H155 6.07 1.21 18.87; H156 4.99 2.31 18.03", "the saddle": "Hf95 6.72 2.79 15.52; Hf100 8.89 5.35 15.72; O101 5.56 4.21 16.46; O105 7.46 6.41 16.75; O115 8.08 3.89 17.00; H118 7.84 3.33 17.89; Hf120 6.59 5.15 18.13; N123 7.70 6.22 19.54; C134 3.96 5.00 19.40; N135 4.56 5.86 18.35; C145 9.00 1.91 19.81; C146 8.04 3.05 20.16; N147 6.99 3.27 19.16; C148 6.00 2.19 19.19; H149 9.74 1.78 20.61; H150 9.54 2.14 18.89; H151 8.49 0.96 19.67; H152 8.61 3.97 20.26; H153 7.58 2.85 21.14; H154 5.43 2.20 20.13; H155 6.46 1.20 19.07; H156 5.29 2.30 18.36", "the path's end": "Hf95 6.75 2.80 15.52; Hf100 8.86 5.35 15.71; O101 5.48 4.11 16.47; O105 7.44 6.43 16.79; O115 8.00 3.93 16.93; H118 7.22 2.29 18.30; Hf120 6.67 4.97 18.03; N123 7.65 5.76 19.69; C134 4.20 5.02 19.29; N135 4.66 5.91 18.21; C145 7.89 1.22 20.67; C146 7.49 2.64 20.28; N147 6.67 2.73 19.05; C148 5.46 1.89 19.13; H149 8.63 1.24 21.46; H150 8.32 0.69 19.81; H151 7.04 0.63 21.02; H152 8.39 3.24 20.10; H153 6.95 3.13 21.09; H154 4.86 2.18 20.00; H155 5.71 0.83 19.21; H156 4.87 2.03 18.23"}, "run_times": ["search for the lowest product with the learned potential PET-MAD and D3(BJ), 2 runs (156 to 169 atoms): 716 to 1,598 s each on 16 vCPUs (AMD EPYC, Intel Xeon).", "first guesses at the step's saddles with the learned potential PET-MAD and D3(BJ), 2 runs (156 to 169 atoms): 851 to 1,088 s each on 16 vCPUs (AMD EPYC).", "relaxations with a learned potential, and not DFT, 2 runs (143 to 156 atoms): 29 to 43 s each on one shared H100.", "checks of the proposed structures with the learned potential PET-MAD and D3(BJ), 3 runs (156 to 169 atoms): 108 to 292 s each on 8 vCPUs (AMD EPYC, Intel Xeon).", "r²SCAN+rVV10 relaxation in our DFT code, with the learned potential PET-MAD choosing the steps, 11 runs (120 to 156 atoms): 52 to 1,094 s each on 16 vCPUs (AMD EPYC, Intel Xeon, Intel Xeon 6975P-C).", "r²SCAN+rVV10 single point in our DFT code, with a search for lower electronic states, 16 runs (120 to 156 atoms): 98 to 358 s each on 16 vCPUs (AMD EPYC, AMD EPYC 9755, Intel Xeon, Intel Xeon 6975P-C).", "r²SCAN+rVV10 relaxation of a molecule in our DFT code, with the learned potential PET-MAD choosing the steps (49 atoms): 60 s on 16 vCPUs (AMD EPYC).", "r²SCAN+rVV10 single point of a molecule in our DFT code, with a search for lower electronic states (49 atoms): 68 s on 16 vCPUs (AMD EPYC).", "search for the step's paths with the learned potential PET-MAD and D3(BJ) (156 atoms): 6,524 s on 16 vCPUs (AMD EPYC).", "searches for saddles and their ends with a learned potential, and not DFT, 3 runs (156 atoms): 38 to 318 s each on one shared H100.", "turning groups about their bonds, with no energies: 2 s on 4 vCPUs (AMD EPYC).", "r²SCAN+rVV10 search for saddles and their ends in our DFT code, with the learned potential PET-MAD choosing the steps (156 atoms): 2,201 s on 16 vCPUs (Intel Xeon 6975P-C).", "r²SCAN+rVV10 relaxation of a molecule in our DFT code, with the learned potential PET-MAD choosing the steps, 2 runs (13 atoms): 26 to 90 s each on 8 vCPUs (AMD EPYC, Intel Xeon).", "r²SCAN+rVV10 single point of a molecule in our DFT code, with a search for lower electronic states, 2 runs (13 atoms): 34 to 99 s each on 8 vCPUs (AMD EPYC, Intel Xeon).", "rev-vdW-DF2 single point in our DFT code, with a search for lower electronic states, 2 runs (143 to 156 atoms): 68 to 92 s each on 16 vCPUs (AMD EPYC).", "RPBE single point in our DFT code, with a search for lower electronic states, 2 runs (143 to 156 atoms): 43 to 51 s each on 16 vCPUs (AMD EPYC).", "HSE06-D3(BJ) single point in our DFT code, with a search for lower electronic states, 2 runs (143 to 156 atoms): 970 to 1,135 s each on 16 vCPUs (AMD EPYC 9755, Intel Xeon).", "ωB97M-V single point in our DFT code, with a search for lower electronic states, 2 runs (143 to 156 atoms): 1,413 to 1,924 s each on 16 vCPUs (AMD EPYC, Intel Xeon).", "rev-vdW-DF2 single point of a molecule in our DFT code, with a search for lower electronic states (13 atoms): 35 s on 8 vCPUs (Intel Xeon).", "RPBE single point of a molecule in our DFT code, with a search for lower electronic states (13 atoms): 21 s on 8 vCPUs (Intel Xeon).", "HSE06-D3(BJ) single point of a molecule in our DFT code, with a search for lower electronic states (13 atoms): 49 s on 8 vCPUs (Intel Xeon).", "ωB97M-V single point of a molecule in our DFT code, with a search for lower electronic states (13 atoms): 121 s on 8 vCPUs (Intel Xeon).", "rev-vdW-DF2 single points on 3 structures in our DFT code, with a search for lower electronic states (156 atoms): 341 s on 16 vCPUs (AMD EPYC).", "RPBE single points on 3 structures in our DFT code, with a search for lower electronic states (156 atoms): 201 s on 16 vCPUs (AMD EPYC).", "HSE06-D3(BJ) single points on 3 structures in our DFT code, with a search for lower electronic states (156 atoms): 2,537 s on 16 vCPUs (Intel Xeon).", "ωB97M-V single points on 3 structures in our DFT code, with a search for lower electronic states (156 atoms): 7,205 s on 16 vCPUs (Intel Xeon 6975P-C).", "r²SCAN+rVV10 force constants by finite differences in our DFT code, 4 runs (143 to 156 atoms): 412 to 2,584 s each on 16 vCPUs (AMD EPYC, AMD EPYC 9755, Intel Xeon).", "r²SCAN+rVV10 force constants by finite differences in our DFT code (13 atoms): 338 s on 8 vCPUs (Intel Xeon)."]}